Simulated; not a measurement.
{"formula": "SrLa2Ag2", "space_group": "Cmcm", "property": "Bader charges", "method": {"name": "r²SCAN, with Bader's analysis of the density", "program": "our DFT code", "known_error": "In our tests on over 100 crystals, our DFT code's and VASP's mean charges of an element differed by 0.01 e in the median, and by about 0.3 e at most, in perchlorates, where our DFT code's match a calculation with all the electrons."}, "notes": ["Sites are numbered by element in the order of the structure's list, and are given only where an element's atoms differ by 0.05 e or more.", "A Bader charge is not an oxidation state: in a salt it's usually smaller, and in an alloy it also counts how the atoms share the space.", "Our own script averages the atoms' charges, and gives any maximum of the density on a bond between two like atoms of a non-metal or metalloid to those atoms.", "Electrons between the atoms, as in an electride, count as an atom's unless the density has a maximum there."], "values": {"mean_charges_e": {"Sr": 1.24, "La": 0.75, "Ag": -1.37}, "charges_of_unlike_sites_e": {"La1": 0.17, "La2": 1.33, "Ag1": -1.47, "Ag2": -1.27}, "mean_basin_volumes_Å3": {"Sr": 22.1, "La": 31.2, "Ag": 34.3}}, "structure": {"cell": {"a": 3.774, "b": 29.201, "c": 5.561}, "sites": [["Sr", "4c", 0, 0.1397, 0.25], ["La", "4c", 0, 0.7689, 0.25], ["La", "4c", 0, 0.9509, 0.25], ["Ag", "4c", 0, 0.3583, 0.25], ["Ag", "4c", 0, 0.5385, 0.25]], "relaxed_in": "r²SCAN", "starting_structure": "a calculated one from the Alexandria database"}, "ground_state": {"method": "r²SCAN", "program": "our DFT code", "energy_above_hull_meV_per_atom": 45, "magnetic_order": "none"}, "run_times": {"this_property": ["Our DFT code, r²SCAN single point with Bader charges (10 atoms, 405 k-points): 18 s on 16 vCPUs (AMD EPYC)."]}}